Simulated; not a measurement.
{"formula": "WNi6Pd", "space_group": "P4/mmm", "property": "relaxed structure and formation energy", "method": {"name": "r²SCAN", "program": "dft", "known_error": "On magnetic metals in our tests, it missed measured formation enthalpies by 0.08 eV per atom and volumes by 2% on average. Its competing phases and elements may have used any of our builds. Put on one zero, their energies agreed within 0.13 meV per atom in nine of ten, but about one magnetic run in fifty ended in another state."}, "notes": ["A learned potential took the relaxation's first steps, and DFT finished it. No distortion of lower symmetry was looked for, except any that an order of spins or orbitals brings, so the crystal may be unstable against one.", "The values with spin–orbit coupling rest on a further run, with no atom moved and the spins started along c. All the others leave it out.", "The hull is built from a list of measured and predicted phases of these elements, in the same method. Most of those were relaxed by a learned potential and then loosely by DFT, which in a few left the potential's cell as it was.", "In our tests the cohesive energies of 22 transition metals missed by 0.4 eV per atom on average, and a compound carries its elements' errors in proportion.", "The states at the Fermi level are averaged over about 0.1 eV.", "A label such as Ni1 counts that element's sites, in the structure's order.", "The formation energy is relative to bcc W, ferromagnetic fcc Ni and fcc Pd (ferromagnetic in r²SCAN, unlike the real metal; the moments lower that metal by about 10 meV per Pd atom).", "Our list of phases has no other structure of this formula, so none was compared."], "caution": "Some of these results are doubtful; see the notes after them.", "structure": {"cell": {"a": 3.599, "c": 7.189}, "sites": [["W", "1a", 0, 0, 0], ["Ni", "1c", 0.5, 0.5, 0], ["Ni", "1d", 0.5, 0.5, 0.5], ["Ni", "4i", 0, 0.5, 0.2407], ["Pd", "1b", 0, 0, 0.5]], "relaxed_in": "r²SCAN", "before_relaxation": {"source": "a calculated one from the Alexandria database", "space_group": "P4/mmm", "cell": {"a": 3.639, "c": 7.27}, "sites": [["W", "1a", 0, 0, 0], ["Ni", "1c", 0.5, 0.5, 0], ["Ni", "1d", 0.5, 0.5, 0.5], ["Ni", "4i", 0, 0.5, 0.2411], ["Pd", "1b", 0, 0, 0.5]]}}, "values": {"formation_energy_eV_per_atom": -0.004, "energy_above_hull_meV_per_atom": 45, "cohesive_energy_eV_per_atom": 5.0, "band_gap_eV": 0.0, "states_at_fermi_level_per_eV_per_atom": 0.5, "unenhanced_sommerfeld_coefficient_mJ_per_K2_per_mol_of_atoms": 1.18, "density_g_per_cm3": 11.46, "volume_Å3_per_atom": 11.64, "magnetic_order": "antiferromagnetic", "kind_of_order_is_decided_in_this_method": true, "net_moment_μB_per_formula_unit": 0.0, "formation_energy_with_spin_orbit_eV_per_atom": -0.002, "band_gap_with_spin_orbit_eV": 0.0, "states_at_fermi_level_with_spin_orbit_per_eV_per_atom": 0.51, "dimensions_of_bonding": 3, "is_polar": false, "nearest_neighbours_Å": {"Ni–Ni": 2.5, "W–Ni": 2.5, "Ni–Pd": 2.54}, "neighbours": {"W": "12 Ni (8 at 2.50 and 4 at 2.54 Å) [cuboctahedron]", "Ni1": "8 Ni at 2.50 Å and 4 W at 2.54 Å [cuboctahedron]", "Ni2": "4 Pd at 2.54 Å and 8 Ni at 2.59 Å [cuboctahedron]", "Ni3": "2 W at 2.50 Å, 8 Ni (2 at 2.50, 4 at 2.54 and 2 at 2.59 Å) and 2 Pd at 2.59 Å [cuboctahedron]", "Pd": "12 Ni (4 at 2.54 and 8 at 2.59 Å) [cuboctahedron]"}, "shortest_distances_of_other_pairs_Å": {"W–Pd": 3.59, "W–W": 3.6, "Pd–Pd": 3.6}, "lowest_mixture_of_other_formulas": [{"formula": "WNi4", "space_group": "I4/m", "share_of_atoms": 0.547, "formation_energy_eV_per_atom": -0.061, "structure_is_from": "the Materials Project"}, {"formula": "Ni", "share_of_atoms": 0.312}, {"formula": "WPd8", "space_group": "I4/mmm", "share_of_atoms": 0.141, "formation_energy_eV_per_atom": -0.107, "structure_is_from": "Alexandria"}], "energy_above_that_mixture_meV_per_atom": 45}, "notes_on_the_results": {"notes": ["Only some starts reach its moments, and DFT often gives such a metal moments that the real one lacks, so this one's may not be real."]}, "run_times": {"relaxation_and_ground_state": ["The learned potential PET-OMat, first guess at the structure, which DFT may not use (8 atoms): 7 s on 4 vCPUs (AMD EPYC).", "r²SCAN single point, 14 runs: from 6 s (8 atoms, 384 k-points, light settings) to 30 s (16 atoms, 196 k-points, spin-polarised, light settings) on 4 vCPUs, summing to 3.0 min.", "r²SCAN single point, 3 runs (16 atoms, spin-polarised): from 9 s (192 k-points, light settings) to 39 s (512 k-points) on 16 vCPUs (AMD EPYC), summing to 61 s.", "r²SCAN relaxation, 6 runs: from 7 s (8 atoms, 384 k-points, spin-polarised, 6 steps) to 40 s (16 atoms, 512 k-points, spin-polarised, 5 steps) on 16 vCPUs (AMD EPYC), summing to 92 s.", "r²SCAN single point with band energies (16 atoms, 512 k-points, bands at 211 k-points, spin-polarised): 55 s on 16 vCPUs (AMD EPYC).", "r²SCAN single point with density of states (16 atoms, 96 k-points, 768-point k-mesh for the density of states, spin-polarised): 21 s on 16 vCPUs (AMD EPYC).", "r²SCAN+SOC single point with density of states (16 atoms, 96 k-points, 768-point k-mesh for the density of states): 1.9 min on 16 vCPUs (AMD EPYC).", "Together these used 1.7 vCPU-hours."]}}